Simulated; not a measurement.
{"defect": "interstitial O", "stack": "monoclinic HfO₂(010) between TiN(001) electrodes", "series": ["Interstitial O, in a stack of monoclinic HfO₂(010) between TiN(001) electrodes, by its depth", "Interstitials in the middle of the oxide, in a stack of monoclinic HfO₂(010) between TiN(001) electrodes, by the element", "Interstitial O in the middle of the oxide, for monoclinic HfO₂ between electrodes, by the electrode"], "model": "The clean cell has 288 atoms and an area of 107 Å², with sides of 10.6 and 10.7 Å. It repeats the electrode and the oxide with no vacuum, so it's a shorted capacitor with two interfaces, whose outer planes of metal are 21.5 Å apart. The electrode is 5 atomic planes of rock-salt TiN(001). It's strained by +2.5% and −3.0% in the plane, to fit the oxide, which has r²SCAN's lattice. The oxide has its exact formula, with no further oxygen for the electrode. From interface 1 to 2, its planes of 8 cations have 12, 12, 16, 16, 16, 16, 13 and 11 O atoms before, between and after them. The electrode has drawn O outwards, so that the oxide's outer layers are rebuilt and have O vacancies of their own. The learned potential PET-MAD annealed its faces from 2200 K, with springs that kept the electrode whole and the layers from mixing. r²SCAN took the lowest of 3 such stacks, tried 14 local disturbances on it (none of the last round lowered it by over 0.06 eV), and relaxed its atoms and period. It is one model, and a real interface has many structures. ", "method": "Plane-wave PAW DFT, with waves that fade out about a cutoff of 510 eV and end at 561, a shifted 2×2×1 k-mesh and 0.2 eV of Gaussian smearing, extrapolated to none. The meta-GGA r²SCAN and the screened hybrid HSE06 each relaxed all the atoms, and the meta-GGA LAK is a single point on r²SCAN's structures. Each functional's last run had a search for lower electronic states, and a free spin unless a note says otherwise. A hybrid gives the oxide the widest gap of these, and is the least suited to the metal. The learned potential PET-MAD relaxed 54 starts at this site. r²SCAN relaxed 3 of the resulting forms, and then the lowest with its ions moved as for a higher and a lower charge. HSE06 began from r²SCAN's lowest, from any near rival of another charge, and with those moves if a level lay near the Fermi level. Before r²SCAN's lowest form was chosen, another learned potential relaxed 64 distortions of the best so far, which gave no new form to try. The lattice is the clean stack's. Every formation energy includes r²SCAN's step to a 4×4×1 mesh, which is +0.02 eV. The oxide's band edges are its bulk's in the same functional, lined up by the potential at its inner atoms. The cell is neutral, so any charge on the defect comes from the electrodes, whose Fermi level sets it. Every value is for this cell's 9.4 × 10¹³ defects per cm², with no correction to a lone defect. Inside the oxide that density favours smaller charges, lowers a positive defect's levels and raises a negative one's. No value has vibrations or temperature.", "known_errors": "Against 10 measured barriers for electrons, in stacks with stoichiometric interfaces, HSE06 was 1.34 eV off on average (42% of their size), mostly too low. That failed our check, as it did no better between like cases than predicting no change. Against 8 measured barriers for electrons, in stacks with oxidised interfaces, HSE06 was 0.80 eV off on average (25% of their size), mostly too low. That failed our check, as it did no better between like cases than predicting no change. A defect's shift of the barrier had the measured sign in 9 of 9 cases in HSE06, as a median over sites, though 7 of those medians were under 0.1 eV. No formation energy or size of a shift was checked. Where this model's barriers differ from a real gate's, a defect inside the oxide can take another charge there, and its energy differs by about its charge times that. In r²SCAN, doubling the cell's area (at one k-point) lowered the formation energies of charged defects inside the oxide by 0.07 to 0.21 eV in HfO₂ (four cases, averaging 3.5% of their mean size) and by 0.4 to 0.5 eV in SiO₂ (three, 23%). It moved two in amorphous Al₂O₃ by −0.1 and +0.7 eV, the second of which had rebuilt the small cell's glass, and two at an interface by up to 0.06 eV. A harder search, from other random starts, agreed within 0.02 eV in 22 of 23 sampled cases, and lowered one O vacancy in a glass by 1.4 eV (23%). Both used only PET-MAD. Further starts from another learned potential lowered 5 of 50 cases by over 0.1 eV, by a median of 0.4 eV (19%) and up to 4.8, and the method says whether this case had those. No search annealed, so a lower form can still be missed, above all in a glass.", "notes": ["In HSE06 and r²SCAN the bonding also changed over 5 Å from the defect (Hf131–O169), which is particular to this model, and the bands' shifts include that dipole. Atoms there moved by up to 2.4 Å, so in another cell the energy could differ by half an eV or more.", "By a continuum model that is good to about a factor of two, with a charge of −2 its periodic copies raise the formation energy by roughly 0.3 eV, against a lone defect's between the same electrodes.", "The clean oxide has filled states of its own in its gap, 0.6 eV under the Fermi level in r²SCAN.", "Only places within 3 to 4 Å of one void were tried."], "conventions": "A formation energy exchanges atoms with O₂ molecules. Edges and peaks count from the Fermi level, and the near atoms' places from the defect, with z rising through the oxide from interface 1 to 2. The barrier runs from the Fermi level to the oxide's conduction edge, and HSE06's is for its own relaxed stack. The bands' shift fades towards a far electrode because the two are shorted. A peak is one in the density of Kohn–Sham states on the oxide's atoms near the defect, between −5 and +2.8 eV, and isn't a charge transition level. An orbital of both spins that lay wholly on those atoms would count as two states. The defect's charge state counts from the clean site, and is inferred from the count of electrons, the spin and the electrode's gain of Bader electrons, where those agree. Other charge states are given if they were found within 0.7 eV in r²SCAN, or 0.35 in HSE06. The electrode's gain is a tenth to four fifths of the charge, since the oxide's polarisation offsets part of it, and its outer layer can take part.", "formation_energy_eV": {"HSE06": -4.9, "LAK": -5.31, "r²SCAN": -5.11}, "inferred_charge_state": {"HSE06": "−2", "LAK": "−2", "r²SCAN": "−2"}, "agreement_of_the_functionals": {"formation_energy": "the same sign in all, with a spread of 0.41 eV, or 8% of its mean size"}, "relaxed_structure": {"HSE06": {"bonds_angstrom": {"O289": {"Hf201": 2.15, "Hf179": 2.17, "Hf207": 2.23, "Hf181": 2.26}}, "new_bonds_between_host_atoms_angstrom": {"Hf131–O169": 2.26, "Hf153–O191": 2.07, "Hf159–O191": 2.2}, "broken_bonds_angstrom": {"O169–Hf179": 3.87, "O169–Hf181": 4.56, "O191–Hf201": 3.97, "O191–Hf207": 4.46}, "largest_move_of_a_host_atom_angstrom": {"within 5 Å": 2.45, "beyond": 2.42}, "near_atoms_angstrom": {"O289": [0.0, 0.0, 0.0], "Hf201": [1.2, -1.39, 1.12], "Hf179": [1.3, 0.93, -1.47], "Hf207": [-1.36, 0.88, 1.54], "Hf181": [-1.43, -1.4, -1.07], "O197": [-0.51, -2.45, 0.43], "O191": [-0.11, -0.49, -2.52], "O195": [-2.63, -0.01, 0.07], "O196": [2.64, 0.0, 0.12], "O217": [-0.17, -0.5, 2.68], "O187": [1.29, 2.61, -0.35], "O199": [-1.35, 2.61, 0.44], "O211": [0.36, 1.95, 2.24], "O186": [2.12, -2.46, -0.32], "O166": [2.48, -0.54, -2.48], "O163": [0.45, 1.98, -3.01], "O214": [2.47, -0.51, 2.63]}}, "r²SCAN": {"bonds_angstrom": {"O289": {"Hf201": 2.15, "Hf179": 2.17, "Hf207": 2.23, "Hf181": 2.26}}, "new_bonds_between_host_atoms_angstrom": {"Hf131–O169": 2.24, "Hf153–O191": 2.06, "Hf159–O191": 2.2}, "broken_bonds_angstrom": {"O169–Hf179": 3.86, "O169–Hf181": 4.56, "O191–Hf201": 3.96, "O191–Hf207": 4.46}, "largest_move_of_a_host_atom_angstrom": {"within 5 Å": 2.45, "beyond": 2.43}}}, "other_minima_without_the_electronic_search": {"r²SCAN": [{"eV_higher": 6.7, "bonded_to": "two Hf and one O"}]}, "electrons": {"HSE06": {"oxide_edges_nearest_the_defect_in_the_clean_stack_eV": {"valence": -4.62}, "those_edges_as_the_layer_of_defects_shifts_them_eV": {"valence": -4.2, "conduction": 1.48}, "peaks_that_it_adds_in_that_gap": "none found", "bader_electrons_gained_by_the_electrode": -0.95, "bader_charges": {"O289": -1.41, "Hf201": 2.77, "Hf179": 2.77, "Hf207": 2.77, "Hf181": 2.78}, "their_changes_from_the_clean_stack": {"Hf201": 0.0, "Hf179": 0.0, "Hf207": 0.0, "Hf181": 0.01}, "spin_on_the_near_atoms_muB": 0.0, "shift_of_the_oxide's_bands_eV_by_distance_from_that_interface": {"5 Å": 0.41, "8 Å": 0.45, "12 Å": 0.34, "14 Å": 0.24, "17 Å": 0.15}}, "LAK": {"oxide_edges_nearest_the_defect_in_the_clean_stack_eV": {"valence": -3.95}, "those_edges_as_the_layer_of_defects_shifts_them_eV": {"valence": -3.52, "conduction": 1.28}, "peaks_that_it_adds_in_that_gap": "none found", "bader_electrons_gained_by_the_electrode": -0.95, "bader_charges": {"O289": -1.41, "Hf201": 2.78, "Hf179": 2.77, "Hf207": 2.78, "Hf181": 2.78}, "their_changes_from_the_clean_stack": {"Hf201": 0.0, "Hf179": 0.0, "Hf207": 0.0, "Hf181": 0.01}, "spin_on_the_near_atoms_muB": 0.0, "shift_of_the_oxide's_bands_eV_by_distance_from_that_interface": {"5 Å": 0.46, "8 Å": 0.46, "12 Å": 0.35, "14 Å": 0.26, "17 Å": 0.16}}, "r²SCAN": {"oxide_edges_nearest_the_defect_in_the_clean_stack_eV": {"valence": -3.8}, "those_edges_as_the_layer_of_defects_shifts_them_eV": {"valence": -3.39, "conduction": 1.19}, "peaks_that_it_adds_in_that_gap": "none found", "bader_electrons_gained_by_the_electrode": -0.89, "bader_charges": {"O289": -1.39, "Hf201": 2.72, "Hf179": 2.72, "Hf207": 2.73, "Hf181": 2.73}, "their_changes_from_the_clean_stack": {"Hf201": 0.0, "Hf179": 0.0, "Hf207": 0.0, "Hf181": 0.01}, "spin_on_the_near_atoms_muB": 0.0, "shift_of_the_oxide's_bands_eV_by_distance_from_that_interface": {"5 Å": 0.43, "8 Å": 0.44, "12 Å": 0.34, "14 Å": 0.24, "17 Å": 0.15}}}, "run_times": ["search of the defect's forms with the learned potential PET-MAD (289 atoms): 1,324 s on 16 vCPUs (AMD EPYC).", "relaxation with r²SCAN, 2 runs (288 atoms): 193 to 427 s each on 16 vCPUs (AMD EPYC).", "single point with r²SCAN, 4 runs (288 to 289 atoms): 371 to 1,152 s each on 32 vCPUs (AMD EPYC, Intel Xeon).", "relaxation with r²SCAN, 5 runs (289 atoms): 333 to 1,376 s each on 32 vCPUs (AMD EPYC, Intel Xeon).", "relaxations with a learned potential, and not DFT (289 atoms): 13 s on one shared H100.", "single point with HSE06, 3 runs (288 to 289 atoms): 215 to 234 s each on one H200.", "relaxation with HSE06, 3 runs (288 to 289 atoms): 33 to 53 s each on one H200.", "single point with LAK, 2 runs (288 to 289 atoms): 1,003 to 1,157 s each on 32 vCPUs (AMD EPYC, Intel Xeon)."]}